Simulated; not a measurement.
{"fragment": "Ti(CH3NCH2)", "formula": "TiC2H5N", "face": "Al₃Ti(110)", "about": "Part of a network of reactions for the thermal atomic layer deposition of Al3Ti on itself. The slab was cut from the crystal at rev-vdW-DF2's lattice (a = 3.833, c = 8.610 Å), and is 8.1 Å thick, with its lowest 57% of atoms held and Al outermost. In rev-vdW-DF2 it had the lowest surface energy of 23 endings of 9 low-index faces that aren't polar, each in its smallest cell, at chemical potentials midway between those of the film's equilibria with its two neighbouring solids. In rev-vdW-DF2's tests of this slab with Cl, CO and an adatom, a finer k-mesh than the energies' moved an energy of adsorption by up to 0.03 eV (1.9%), a wider cell (where the site was the same) by 0.007 eV (0.5%), and more held layers by 0.07 eV (4.5%), where the percentages are of those energies' mean size.", "method": "Plane-wave PAW DFT. rev-vdW-DF2 made the structures and vibrations, from starts that learned potentials proposed, and r²SCAN+rVV10, optB88-vdW and RPBE are single points on those structures. optB88-vdW is close kin to rev-vdW-DF2, so their agreement shows little, and RPBE has no dispersion, so it binds large fragments too weakly. A star marks what is adsorbed. Each fragment is alone in its cell on a clean face, where a film that grows is crowded and rough. Energies are electronic, with no zero-point energy unless they say so. The slab is Al66Ti18, with its lowest 48 atoms held, in a cell of 1.40 nm² by 25 Å, with a dipole correction. Its k-mesh is 2×2 shifted for structures and 3×3 shifted for energies, which are extrapolated from a Gaussian smearing of 0.2 eV. Each energy had a search for lower electronic states. rev-vdW-DF2's also tested for a magnet, and the other methods have spin only where it found one. Free molecules and solids were relaxed in rev-vdW-DF2 too, in cells and meshes of their own, and each method has one cutoff for them and the slab. Atoms count as bonded within 1.22 times the sum of their covalent radii plus 0.1 Å, and hollows of different stacking aren't told apart. Wavenumbers are with the slab held still, so by the reduced mass the stretch of a bond to one of its atoms is too low, by up to about half where that atom is much the lighter.", "search": "The learned potential PET-MAD relaxed 112 starts, which were made by docking it at random sites. It then tried 64 changes to the lowest. Another learned potential relaxed 144 more starts. DFT relaxed 5 of the proposed structures.", "known_errors": ["Against 9 binding energies of H, O and small molecules on Ru, Rh and Ir, derived from measurements, the mean absolute error was 0.33 eV (29% of the mean size) in rev-vdW-DF2, 0.49 (43%) in r²SCAN+rVV10, 0.33 (29%) in optB88-vdW and 0.29 (25%) in RPBE. In rev-vdW-DF2, all of them were too strong. RPBE's error is mostly that of NH₃ and two alkanes, which it binds too weakly or not at all. In rev-vdW-DF2, 7 differences between them of over 0.2 eV (0.61 on average) were 25% off, and 100% had the right sign. So rev-vdW-DF2 missed our pass mark (0.2 eV and 25%, with differences under 50% off and 85% right in sign). Trends between faces are barely tested. No measured case had a halogen, a precursor or a large ligand, or was on Mo or a compound.", "In all 26 whole reactions that were checked against tabulated enthalpies (of metal halides, carbonyls and RuO₄), all four methods put the way from the gaseous precursor to the film too far uphill, by a mean 1.6 to 1.9 eV a molecule (47% to 57% of the mean size). Their spread doesn't show this error, and how it's shared among the steps is unknown.", "A random 75 early fragments were searched again, about three times as hard and from another seed. In rev-vdW-DF2 that found a state over 0.1 eV lower (3% of a mean formation energy) in 6 of them, by at most 0.8 eV. The larger ones among them had had about 50 to 65 starts on PET-MAD, where later ones have 112."], "first_starts_that_became_something_else_on_PET-MAD": {"TiH2(CH3NC)*": 1}, "formation_energy_eV": {"reaction": "Ti(solid) + 2 CH4(g) + NH3(g) → Ti(CH3NCH2)* + 3 H2(g)", "rev-vdW-DF2": 1.36, "r²SCAN+rVV10": 1.38, "optB88-vdW": 1.28, "RPBE": 2.25, "range": "0.97 eV, 62% of their mean size (0.10 eV without RPBE)", "signs": "agree"}, "in_rev-vdW-DF2": {"bonded": "Ti to 5 Al and 1 Ti; C to 1 Al; N to 1 Al", "bonds_to_the_slab_Å": {"Ti1–Ti(s)": [2.44], "Ti1–Al(s)": [2.68, 2.8, 2.82, 2.87, 3.27], "C2–Al(s)": [2.18], "N5–Al(s)": [1.95]}, "own_bonds_Å": {"Ti1–C2": 2.25, "C2–H3": 1.11, "C2–H4": 1.11, "Ti1–N5": 2.09, "C2–N5": 1.46, "N5–C6": 1.46, "C6–H7": 1.1, "C6–H8": 1.1, "C6–H9": 1.1}, "bader_charge_e": -0.58, "bader_charges_e": {"Ti1": 0.8, "C2": -0.36, "H3": -0.01, "H4": 0.03, "N5": -1.38, "C6": 0.33, "H7": -0.01, "H8": 0.01, "H9": 0.01}, "work_function_eV": {"clean": 4.3, "with_it": 3.85}, "d_band_centre_of_the_bonded_atoms_when_clean_eV": 1.23, "moment_of_the_cell_μB": 1.04, "largest_move_of_a_slab_atom_Å": 0.17, "poses_and_their_eV_above_it_on_the_structures_mesh": [["Ti to 5 Al and 1 Ti; C to 1 Al; N to 1 Al", 0.0], ["Ti to 5 Al; C to 1 Al; N to 1 Al", 0.33], ["Ti to 4 Al and 1 Ti; C to 1 Al", 0.36], ["Ti to 5 Al and 1 Ti; N to 1 Al", 0.36], ["Ti to 5 Al; C to 1 Al", 0.4]], "structure_Å": "Ti1 0.00 0.00 1.04; C2 -0.37 -1.98 2.05; H3 -0.87 -1.49 2.92; H4 -0.53 -3.07 2.16; N5 1.03 -1.60 1.91; C6 1.86 -1.59 3.11; H7 1.39 -1.00 3.92; H8 2.84 -1.14 2.88; H9 2.03 -2.61 3.48; Ti(s) 0.18 0.02 -1.39; Al(s) -2.52 0.09 -1.04; Al(s) -1.27 -2.16 0.07; Al(s) 1.51 2.24 0.08; Al(s) 1.62 -2.11 0.12; Al(s) -1.21 2.34 0.09"}, "run_times": ["a search for a fragment's poses with the learned potential PET-MAD (93 atoms): 492 s on 16 vCPUs (AMD EPYC).", "relaxations with a learned potential, and not DFT (93 atoms): 26 s on one shared H100.", "rev-vdW-DF2 relaxation of a slab, 6 runs (84 to 93 atoms): 22 to 502 s each on 16 vCPUs (AMD EPYC, Intel Xeon).", "rev-vdW-DF2 single point on a slab, with a search for lower electronic states, 3 runs (84 to 93 atoms): 16 to 237 s each on 16 vCPUs (AMD EPYC, Intel Xeon).", "r²SCAN+rVV10 single point on a slab, with a search for lower electronic states, 2 runs (84 to 93 atoms): 87 to 907 s each on 16 vCPUs (AMD EPYC).", "optB88-vdW single point on a slab, with a search for lower electronic states, 2 runs (84 to 93 atoms): 23 to 244 s each on 16 vCPUs (AMD EPYC).", "RPBE single point on a slab, with a search for lower electronic states, 2 runs (84 to 93 atoms): 21 to 139 s each on 16 vCPUs (AMD EPYC).", "rev-vdW-DF2 force constants of an adsorbate by finite differences in the DFT code, 2 runs (93 atoms): 854 to 1,581 s each on 16 vCPUs (AMD EPYC, Intel Xeon)."]}